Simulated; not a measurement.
{"formula": "C24H20Br2N2O4", "space_group": "P-1", "property": "orbital make-up of the electronic states", "method": {"name": "r²SCAN+rVV10, with Löwdin's projections of the states", "program": "our DFT code", "known_error": "In our tests on 61 crystals, our DFT code and VASP agreed within 0.05 eV on a centre and 1 point on a share nine times in ten, but another choice of orbitals often changes a share by 10 to 60% of itself, and typically moves a centre by 0.1 eV, or by 0.3 for an early metal's d and 0.7 for a metal's p."}, "notes": ["Our DFT code projects the states on free atoms' orbitals, made orthogonal by Löwdin's method, and our own script averages over energy, so counts and shares are approximate.", "A shell's centre is the mean energy of the middle 80% of its filled states, over all its element's atoms, and its marks are the means around their 10% and 90% points. Its count includes its share of the bonds, so a formally empty shell has one too.", "What a shell has below the lowest energy that is counted, as in the 2s bands of N, O and F, is left out, so its count can be short.", "Energies are from the valence-band top, and states are counted down to −12 eV. A shell may have gaps between its marks, so its centre is a mean and needn't be a level. Weight in a distant band can pull a mark far out, and the centre too.", "The shares of the highest filled and the lowest empty state are means over any states that are degenerate with them. Those within 0.3 eV can differ, since a flatter band nearby can outweigh that state.", "The rest of the states lies in shells that aren't named, such as most elements' outer s, or in no orbital, as between the atoms.", "These states are calculated without spin–orbit coupling, which would split Br 4p.", "The remaining notes are on the crystal's structure and ground state.", "In a crystal of molecules, the gap in r²SCAN+rVV10 was typically 35 to 45% narrower than by G₀W₀ in our tests."], "structure": {"cell": {"a": 5.595, "b": 7.219, "c": 13.391, "alpha": 94.14, "beta": 99.08, "gamma": 101.85}, "sites": [["C", "2i", 0.0058, 0.0821, 0.3575], ["C", "2i", 0.0808, 0.7791, 0.3945], ["C", "2i", 0.1414, 0.3138, 0.6669], ["C", "2i", 0.1584, 0.9755, 0.4076], ["C", "2i", 0.1888, 0.3988, 0.1675], ["C", "2i", 0.2164, 0.007, 0.705], ["C", "2i", 0.2099, 0.203, 0.1247], ["C", "2i", 0.2784, 0.2557, 0.941], ["C", "2i", 0.2905, 0.2052, 0.7176], ["C", "2i", 0.3464, 0.2194, 0.0383], ["C", "2i", 0.4752, 0.6999, 0.2088], ["C", "2i", 0.493, 0.259, 0.8976], ["H", "2i", 0.0624, 0.2361, 0.3689], ["H", "2i", 0.0236, 0.1156, 0.098], ["H", "2i", 0.0659, 0.3872, 0.224], ["H", "2i", 0.0986, 0.2731, 0.9062], ["H", "2i", 0.1115, 0.4721, 0.1056], ["H", "2i", 0.2, 0.4672, 0.6756], ["H", "2i", 0.3305, 0.0454, 0.4568], ["H", "2i", 0.3027, 0.1337, 0.1844], ["H", "2i", 0.3311, 0.9222, 0.7454], ["H", "2i", 0.318, 0.7558, 0.2286], ["O", "2i", 0.4149, 0.7962, 0.9463], ["O", "2i", 0.4314, 0.5004, 0.2142], ["N", "2i", 0.3219, 0.7719, 0.0371], ["Br", "2i", 0.2871, 0.6318, 0.4635]], "relaxed_in": "r²SCAN+rVV10", "starting_structure": "a measured one from the Crystallography Open Database"}, "values": {"filled_shells": {"C 2p": {"electrons_per_atom": 2.7, "centre_eV": -4.56, "lower_mark_eV": -8.9, "upper_mark_eV": -0.7}, "H 1s": {"electrons_per_atom": 0.7, "centre_eV": -5.26, "lower_mark_eV": -9.3, "upper_mark_eV": -2.2}, "O 2p": {"electrons_per_atom": 4.2, "centre_eV": -4.14, "lower_mark_eV": -8.7, "upper_mark_eV": -0.7}, "N 2p": {"electrons_per_atom": 3.3, "centre_eV": -3.06, "lower_mark_eV": -8.7, "upper_mark_eV": -0.4}, "Br 4p": {"electrons_per_atom": 5.0, "centre_eV": -2.11, "lower_mark_eV": -5.3, "upper_mark_eV": -0.5}}, "shares_within_0.3_eV_of_the_valence_band_top_percent": {"C 2p": 61, "Br 4p": 18, "O 2p": 9, "N 2p": 8, "H 1s": 3, "the rest": 1}, "shares_within_0.3_eV_of_the_conduction_band_bottom_percent": {"C 2p": 71, "N 2p": 6, "Br 4p": 6, "O 2p": 4, "H 1s": 2, "the rest": 12}, "shares_of_the_highest_filled_state_percent": {"C 2p": 62, "Br 4p": 28, "O 2p": 7, "H 1s": 2, "the rest": 1}, "shares_of_the_lowest_empty_state_percent": {"C 2p": 69, "Br 4p": 7, "N 2p": 5, "O 2p": 4, "H 1s": 2, "the rest": 12}}, "ground_state": {"method": "r²SCAN+rVV10", "program": "our DFT code", "energy_above_hull_meV_per_atom": 338, "magnetic_order": "none"}, "run_times": {"this_property": ["Our DFT code, r²SCAN+rVV10 single point with density of states (52 atoms, 60 k-points, 440-point k-mesh for the density of states): 2.0 min on 16 vCPUs (AMD EPYC)."]}}